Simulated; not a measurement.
{"formula": "BiMgGa2O6", "space_group": "C2/c", "property": "relaxed structure and formation energy", "method": {"name": "r²SCAN", "program": "dft", "known_error": "On oxides and halides in our tests, it missed measured formation enthalpies by 0.07 eV per atom and volumes by 1% on average. Its competing phases and elements may have used any of our builds. Put on one zero, their energies agreed within 0.13 meV per atom in nine of ten, but about one magnetic run in fifty ended in another state."}, "notes": ["A learned potential took the relaxation's first steps, and DFT finished it. No distortion of lower symmetry was looked for, except any that an order of spins or orbitals brings, so the crystal may be unstable against one.", "The values with spin–orbit coupling rest on a further run, with no atom moved and the spins started along c. All the others leave it out. In our tests on four compounds of Pb, formation energies lay 0.12 eV per atom below measured enthalpies on average without the coupling, and 0.03 below with it.", "The hull is built from a list of measured and predicted phases of these elements, in the same method. Most of those were relaxed by a learned potential and then loosely by DFT, which in a few left the potential's cell as it was.", "Without spin–orbit coupling, which lowers free atoms of Tl, Pb, Bi and Po, the cohesive energy is too high.", "A label such as O1 counts that element's sites, in the structure's order.", "Our list of phases has no other structure of this formula, so none was compared.", "Its gap is called direct or indirect in the zone of the magnetic cell, which is twice as large as the crystal's primitive cell and folds its bands.", "r²SCAN can choose the wrong magnetic order, or give one to a crystal that really has none."], "caution": "Some of these results are doubtful; see the notes after them.", "structure": {"cell": {"a": 9.821, "b": 9.445, "c": 5.472, "beta": 99.78}, "sites": [["Bi", "4e", 0, 0.1087, 0.25], ["Mg", "4e", 0, 0.7083, 0.25], ["Ga", "8f", 0.1871, 0.4152, 0.3042], ["O", "8f", 0.1122, 0.2688, 0.1029], ["O", "8f", 0.1187, 0.1012, 0.6383], ["O", "8f", 0.1396, 0.4241, 0.6166]], "relaxed_in": "r²SCAN", "before_relaxation": {"source": "a calculated one from the Alexandria database", "space_group": "C2/c", "cell": {"a": 9.972, "b": 9.531, "c": 5.553, "beta": 99.93}, "sites": [["Bi", "4e", 0, 0.1084, 0.25], ["Mg", "4e", 0, 0.7069, 0.25], ["Ga", "8f", 0.1874, 0.4161, 0.3008], ["O", "8f", 0.113, 0.2695, 0.0996], ["O", "8f", 0.1176, 0.0946, 0.6373], ["O", "8f", 0.1395, 0.423, 0.6124]]}}, "values": {"formation_energy_eV_per_atom": -1.887, "energy_above_hull_meV_per_atom": 118, "cohesive_energy_eV_per_atom": 4.56, "band_gap_eV": 0.17, "gap_is_direct": false, "least_direct_gap_eV": 0.25, "density_g_per_cm3": 6.23, "volume_Å3_per_atom": 12.5, "magnetic_order": "antiferromagnetic", "kind_of_order_is_decided_in_this_method": true, "net_moment_μB_per_formula_unit": 0.0, "formation_energy_with_spin_orbit_eV_per_atom": -1.84, "band_gap_with_spin_orbit_eV": 0.17, "dimensions_of_bonding": 3, "is_polar": false, "nearest_neighbours_Å": {"Ga–O": 1.84, "Mg–O": 2.07, "Bi–O": 2.11}, "neighbours": {"Bi": "6 O (2 at 2.11, 2 at 2.24 and 2 at 2.43 Å) [BiO₆ octahedron, uneven bonds, angles 71 to 101°]", "Mg": "6 O (2 at 2.07, 2 at 2.08 and 2 at 2.28 Å) [MgO₆ octahedron, uneven bonds, angles 76 to 106°]", "Ga": "4 O (1 at 1.84, 2 at 1.85 and 1 at 1.89 Å) [GaO₄ tetrahedron, angles 104 to 117°]", "O1": "1 Ga at 1.84 Å, 1 Mg at 2.07 Å and 1 Bi at 2.11 Å", "O2": "1 Ga at 1.89 Å, 2 Bi at 2.24 and 2.43 Å and 1 Mg at 2.28 Å", "O3": "2 Ga at 1.85 Å (118° apart) and 1 Mg at 2.08 Å"}, "shortest_distances_of_other_pairs_Å": {"Ga–Ga": 3.17, "Bi–Mg": 3.24, "Mg–Ga": 3.31, "Bi–Ga": 3.41, "Bi–Bi": 3.42}, "lowest_mixture_of_other_formulas": [{"formula": "MgGa2O4", "space_group": "P4_122", "share_of_atoms": 0.7, "formation_energy_eV_per_atom": -2.393, "structure_is_from": "OQMD"}, {"formula": "BiO2", "space_group": "C2/c", "share_of_atoms": 0.3, "formation_energy_eV_per_atom": -1.1, "structure_is_from": "the Materials Project"}], "energy_above_that_mixture_meV_per_atom": 118}, "notes_on_the_results": {"notes": ["Through its 6 O, Bi shares edges with 2 Bi and 3 Mg, and corners with 6 Ga. Through its 6 O, Mg shares edges with 3 Bi, and corners with 8 Ga. Through its 4 O, Ga shares corners with 3 Bi, 4 Mg and 2 Ga (Ga–O–Ga 118°).", "The formation energy is relative to rhombohedral Bi, hcp Mg, α-Ga and O₂ molecules.", "Spin–orbit coupling changes the gap by at most a third, and on average narrows the direct gaps by under a third of the least one, so the bands are taken not to be inverted by it. Its band edges weren't searched for again with spin–orbit coupling, so its gap with that may be too wide.", "In r²SCAN, a gap as narrow as this crystal's is often half the real one, or less.", "By the formula's charges, its Bi has a partly filled s shell, so in the real crystal those ions may split into two valences, and have no moments. In our tests the lowest forms of BaBiO₃, SrBiO₃ and BiO₂ had two Bi sites and no moments."]}, "run_times": {"relaxation_and_ground_state": ["The learned potential PET-MAD, first guess at the structure, which DFT may not use (20 atoms): 19 s on 4 vCPUs (AMD EPYC).", "r²SCAN single point, 2 runs (20 atoms): 13 s (72 k-points, light settings) and 19 s (40 k-points, spin-polarised) on 4 vCPUs (AMD EPYC).", "r²SCAN single point, 14 runs (spin-polarised): from 9 s (20 atoms, 72 k-points, light settings) to 67 s (40 atoms, 192 k-points) on 16 vCPUs (AMD EPYC), summing to 4.8 min.", "r²SCAN relaxation, 2 runs (spin-polarised): 28 s (20 atoms, 144 k-points, 6 steps) and 93 s (40 atoms, 192 k-points, 5 steps) on 16 vCPUs (AMD EPYC).", "r²SCAN single point with band energies, 4 runs (40 atoms, spin-polarised): from 19 s (24 k-points, bands at 14 k-points) to 99 s (192 k-points, bands at 102 k-points) on 16 vCPUs (AMD EPYC), summing to 3.8 min.", "r²SCAN+SOC single point with band energies (40 atoms, 24 k-points, bands at 14 k-points): 73 s on 16 vCPUs (AMD EPYC).", "Together these used 3.2 vCPU-hours."]}}